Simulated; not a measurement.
{"formula": "K2TlFeF6", "space_group": "P2_1/c", "property": "altermagnetism and spin splitting", "method": {"name": "r²SCAN+U (U = 2.5 eV on Fe)", "program": "dft", "known_error": "Its classing of a given order agreed with a second analysis for all 137 antiferromagnets in our tests, so it is as sure as the calculated order and structure."}, "notes": ["In the calculated order, spins are opposed in all of the Fe–Fe pairs at 6.13 Å and in none at 6.21 Å. The real crystal's pattern can be another.", "The values leave out spin–orbit coupling.", "The remaining notes are on the crystal's structure and ground state.", "In our tests on five chlorides and bromides, the gap in r²SCAN with a U was up to 1.5 eV too narrow. We have tested no fluoride, whose gap may be several eV too narrow.", "r²SCAN+U can choose the wrong magnetic order, or give one to a crystal that really has none."], "structure": {"cell": {"a": 6.127, "b": 6.475, "c": 10.716, "beta": 125.53}, "sites": [["K", "4e", 0.2621, 0.0523, 0.7446], ["Tl", "2a", 0, 0, 0], ["Fe", "2d", 0.5, 0, 0.5], ["F", "4e", 0.1843, 0.0632, 0.2953], ["F", "4e", 0.2829, 0.6639, 0.0417], ["F", "4e", 0.4259, 0.2445, 0.5773]], "relaxed_in": "r²SCAN+U (U = 2.5 eV on Fe)", "starting_structure": "a calculated one from the Alexandria database"}, "values": {"is_altermagnet": false, "largest_spin_moment_within_a_sphere_μB": 4.09, "best_other_order_less_best_altermagnet_meV_per_magnetic_atom": -1.2}, "ground_state": {"method": "r²SCAN+U", "program": "dft", "energy_above_hull_meV_per_atom": 19, "magnetic_order": "antiferromagnetic"}, "notes_on_the_results": {"notes": ["It isn't an altermagnet, since a translation takes one spin's atoms to the other's, which makes the two spins' bands the same at every k-point. Of the orders that were searched, the best altermagnet lies 1.2 meV per Fe higher. That compares the best order of each sort on the structure and k-points of the search's rougher runs, and so leaves out what each gains by relaxing."]}}